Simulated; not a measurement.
{"formula": "Ti2O3", "space_group": "C2/c", "property": "relaxed structure and formation energy", "method": {"name": "r²SCAN+U (U = 1.4 eV on Ti)", "program": "dft", "known_error": "On oxides and halides with a U in our tests, it missed measured formation enthalpies by 0.03 eV per atom and volumes by 1% on average. Its competing phases and elements may have used any of our builds. Put on one zero, their energies agreed within 0.13 meV per atom in nine of ten, but about one magnetic run in fifty ended in another state."}, "notes": ["The hull is built from a list of measured and predicted phases of these elements, in the same method. Most of those were relaxed by a learned potential and then loosely by DFT, which in a few left the potential's cell as it was.", "The energies of the metals with a U, and of O₂, F₂ and Cl₂, each have a shift that is fitted to measured formation enthalpies.", "A label such as O1 counts that element's sites, in the structure's order.", "The formation energy is relative to Ti's fitted energy and O₂'s fitted energy.", "In our tests on six oxides and oxyhalides of Ti or V with one d electron, the gap in r²SCAN with a U was 0.1 to 0.7 eV too narrow in three, but about 0.8 too wide in the three whose measured gaps are only 0.1 to 0.2 eV.", "r²SCAN+U can choose the wrong magnetic order, or give one to a crystal that really has none.", "A U can give moments to a compound with one d electron that really has none, as it does the metal SrVO₃, and VO₂, whose ions really pair.", "With a U, an order of the d orbitals can distort a crystal far more than it really does."], "caution": "Some of these results are doubtful; see the notes after them.", "structure": {"cell": {"a": 9.087, "b": 5.116, "c": 5.487, "beta": 121.56}, "sites": [["Ti", "8f", 0.1066, 0.2469, 0.0547], ["O", "4e", 0, 0.4636, 0.25], ["O", "8f", 0.1505, 0.0886, 0.7421]], "relaxed_in": "r²SCAN+U (U = 1.4 eV on Ti)", "before_relaxation": {"source": "a measured one from the Crystallography Open Database", "space_group": "R-3c", "cell": {"a": 5.149, "c": 13.642}, "sites": [["Ti", "12c", 0, 0, 0.155], ["O", "18e", 0.317, 0, 0.25]]}}, "values": {"formation_energy_eV_per_atom": -3.145, "energy_above_hull_meV_per_atom": 0, "band_gap_eV": 0.96, "gap_is_direct": false, "least_direct_gap_eV": 0.97, "density_g_per_cm3": 4.39, "volume_Å3_per_atom": 10.87, "magnetic_order": "antiferromagnetic", "kind_of_order_is_decided_in_this_method": true, "net_moment_μB_per_formula_unit": 0.0, "dimensions_of_bonding": 3, "is_polar": false, "nearest_neighbours_Å": {"Ti–O": 1.93}, "neighbours": {"Ti": "6 O at 1.93 to 2.19 Å [TiO₆ octahedron, uneven bonds, angles 78 to 103°]", "O1": "4 Ti (2 at 2.06 and 2 at 2.10 Å)", "O2": "4 Ti at 1.93 to 2.19 Å"}, "shortest_distances_of_other_pairs_Å": {"Ti–Ti": 2.86}, "lowest_mixture_of_other_formulas": [{"formula": "Ti3O5", "space_group": "Cmc2_1", "share_of_atoms": 0.64, "formation_energy_eV_per_atom": -3.22, "structure_is_from": "our own calculations"}, {"formula": "Ti4O5", "space_group": "I4/m", "share_of_atoms": 0.36, "formation_energy_eV_per_atom": -2.902, "structure_is_from": "the Materials Project"}], "energy_above_that_mixture_meV_per_atom": -39}, "measured": ["Measured at an unlisted temperature, in space group R-3c: a = 5.149 Å and c = 13.642 Å (Zeitschrift für Kristallographie 117, 235, 1962; COD 9008082). The relaxed volume is 4.1% larger. The relaxed crystal is less symmetric than the measured one: its cell's shape differs by strains of up to 2.7%, and its atoms are displaced by up to 0.16 Å.", "The measured enthalpy of formation is −3.153 eV per atom, at room temperature, taken here to be of the form with space group R-3c (quoted by Friedrich et al., arXiv:1811.08952, 2018).", "The measured band gap is about 0.1 eV, at room temperature, by electrical and optical measurements, taken here to be of the form with space group R-3c (quoted by Li et al., Nature Communications, 2019).", "Measurements find no magnetic order, down to 4.2 K, from the magnetic susceptibility, on a single crystal (Carr and Foner, Journal of Applied Physics, 1960).", "The measured bulk modulus is 206 GPa, by x-ray diffraction under pressure (Nishio-Hamane et al., High Pressure Research, 2009).", "The measured Debye temperature is 674 K, from the low-temperature heat capacity (Sjöstrand and Keesom, Physical Review B, 1973).", "The measured heat capacity is 19.48 J/(K·mol of atoms), at 298 K (quoted by the CRC Handbook of Chemistry and Physics, 2000).", "The measured standard entropy is 15.46 J/(K·mol of atoms), at 298 K (assessed by Robie and Hemingway, U.S. Geological Survey Bulletin 2131, 1995).", "A measured enthalpy of formation is usually for about 298 K, and from the elements in their standard states. It includes zero-point motion and the heat that the compound and its elements take up from 0 K, which a calculated formation energy leaves out.", "A measured gap includes the effects of vibrations and of spin–orbit coupling, which usually narrow it, and an optical one is lower again by the exciton's binding. Where the gap is indirect, a value that isn't said to be direct or indirect may be the lowest direct gap.", "Measured on Ti2O3 (corundum, R-3c): band gap 0.2 eV (approximate, semiconducting phase below 390 K).", "Measured on Ti2O3 (corundum, R-3c): band gap 0.2 eV (298 K).", "Measured on Ti2O3 (corundum, R-3c): density 4486 kg/m³, or 4.486 g/cm³ (calculated density).", "Measured on Ti2O3 (α-Al2O3 type, R-3c): density 4.578 g/cm³ (300 K, X-ray density).", "Measured on Ti2O3 (hexagonal, R-3c): density 4.6 g/cm³ (theoretical density).", "Measured on Ti2O3 (Cr2O3 type, R-3c): formation enthalpy -375.5 kcal/mol (298 K).", "Measured on Ti2O3 (α, R-3c): formation enthalpy -1520 kJ/mol (298 K).", "Measured on Ti2O3 (R-3c): formation enthalpy -1537 kJ/mol (298 K).", "Measured on Ti2O3 (R-3c): volume 10.44 Å³/atom (diffraction).", "Measured on Ti2O3 (R-3c): volume 10.53 Å³/atom (diffraction)."], "notes_on_the_results": {"notes": ["A learned potential took the first steps in at least one of the crystal's relaxations, and DFT finished the one that gave this structure. The crystal may be unstable against a distortion of lower symmetry.", "The starting structure has space group R-3c with 10 atoms in the primitive cell.", "Through its 6 O, Ti shares a face with 1 Ti, edges with 3 Ti, and corners with 9 Ti (Ti–O–Ti 116 to 134°).", "The Ti₃O₅ in the mixture lies 24 meV per atom below a measured form, which is in space group C2/m (COD 2310725).", "Another structure of this formula, one from OQMD in space group Immm, lies 1 meV per atom below the crystal, which counts as a tie, and its volume is about 4% larger.", "Occupations of the d shells' natural orbitals, out of 1 for each spin, with U = 1.4 eV on Ti: Ti, majority 0.94, 0.25, 0.19, 0.13, 0.11 and minority 0.23, 0.18, 0.12, 0.10, 0.09.", "The electrons with a U may settle in several states, and this is the lowest that a search found in this cell. The orbitals with a U have less symmetry than the starting structure, and the atoms were free to follow.", "The band gap is indirect, from a point near k = (1, 0.26, 0) to a point near k = (0, 0.63, 0). At their nearest, the two edges' k-points lie 0.14 Å⁻¹ apart. The least direct gap lies at a point near k = (0, 0.63, 0). Here k is in the reciprocal axes of the conventional cell.", "The search for the ground state also went on from the structure and moments of another calculation of this crystal, which had ended lower than its usual starts, and whose times aren't counted here. That calculation began from its own structure, in space group C2/c, which may have been a measured one."]}, "run_times": {"relaxation_and_ground_state": ["r²SCAN+U single point, 14 runs (spin-polarised): from 7 s (10 atoms, 6×6×6 k-mesh, light settings) to 83 s (20 atoms, 108 k-points, light settings) on 4 vCPUs, summing to 7.4 min.", "r²SCAN+U search for the lowest filling of the orbitals, 6 runs (spin-polarised, light settings): from 10 s (20 atoms, 18 k-points) to 5.5 min (10 atoms, 3×3×3 k-mesh) on 4 vCPUs, summing to 14 min.", "r²SCAN+U search for the lowest filling of the orbitals (10 atoms, 3×3×3 k-mesh, spin-polarised, light settings): 5 s on 16 vCPUs (Intel Xeon).", "r²SCAN+U single point, 46 runs: from 3 s (10 atoms, 5×5×5 k-mesh, light settings) to 3.0 min (20 atoms, 256 k-points, spin-polarised) on 4 vCPUs, summing to 20 min.", "r²SCAN+U single point, 9 runs (spin-polarised): from 3 s (10 atoms, 48 k-points, light settings) to 43 s (20 atoms, 256 k-points) on 16 vCPUs, summing to 2.3 min.", "r²SCAN+U relaxation, 12 runs: from 6 s (10 atoms, 432 k-points, 7 steps) to 43 s (10 atoms, 384 k-points, spin-polarised, 2 steps) on 16 vCPUs, summing to 5.2 min.", "r²SCAN+U relaxation, 3 runs (spin-polarised): from 3 s (20 atoms, 90 k-points, 2 steps) to 6 s (20 atoms, 90 k-points, 14 steps) on one H100 GPU, summing to 13 s.", "r²SCAN+U relaxation, 18 runs: from 8 s (10 atoms, 108 k-points, spin-polarised, 7 steps) to 2.8 min (10 atoms, 180 k-points, spin-polarised, 11 steps) on 4 vCPUs, summing to 19 min.", "r²SCAN+U single point with band energies, 2 runs (10 atoms, 384 k-points, spin-polarised): 13 s (bands at 21 k-points) and 22 s (bands at 297 k-points) on 16 vCPUs (Intel Xeon).", "Together these used 6.2 vCPU-hours and 13 s of an H100."]}}